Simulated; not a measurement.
{"formula": "La4NiSn8", "space_group": "Pmm2", "property": "Bader charges", "method": {"name": "r²SCAN, with Bader's analysis of the density", "program": "our DFT code", "known_error": "In our tests on over 100 crystals, our DFT code's and VASP's mean charges of an element differed by 0.01 e in the median, and by about 0.3 e at most, in perchlorates, where our DFT code's match a calculation with all the electrons."}, "notes": ["Sites are numbered by element in the order of the structure's list, and are given only where an element's atoms differ by 0.05 e or more.", "A Bader charge is not an oxidation state: in a salt it's usually smaller, and in an alloy it also counts how the atoms share the space.", "Our own script averages the atoms' charges, and gives any maximum of the density on a bond between two like atoms of a non-metal or metalloid to those atoms.", "Electrons between the atoms, as in an electride, count as an atom's unless the density has a maximum there.", "The values leave out spin–orbit coupling."], "values": {"mean_charges_e": {"La": 1.41, "Ni": -0.61, "Sn": -0.63}, "charges_of_unlike_sites_e": {"La1": 1.4, "La2": 1.38, "La3": 1.39, "La4": 1.48, "Sn1": -0.54, "Sn2": -0.82, "Sn3": -0.82, "Sn4": -0.35, "Sn5": -0.77, "Sn6": -0.34, "Sn7": -0.83, "Sn8": -0.56}, "mean_basin_volumes_Å3": {"La": 24.2, "Ni": 16.7, "Sn": 31.6}}, "structure": {"cell": {"a": 4.478, "b": 4.564, "c": 17.914}, "sites": [["La", "1a", 0, 0, 0], ["La", "1b", 0, 0.5, 0.5016], ["La", "1c", 0.5, 0, 0.2097], ["La", "1d", 0.5, 0.5, 0.7117], ["Ni", "1a", 0, 0, 0.7947], ["Sn", "1a", 0, 0, 0.3578], ["Sn", "1a", 0, 0, 0.6541], ["Sn", "1b", 0, 0.5, 0.1597], ["Sn", "1b", 0, 0.5, 0.8626], ["Sn", "1c", 0.5, 0, 0.5502], ["Sn", "1c", 0.5, 0, 0.8619], ["Sn", "1d", 0.5, 0.5, 0.0541], ["Sn", "1d", 0.5, 0.5, 0.3536]], "relaxed_in": "r²SCAN", "starting_structure": "a calculated one from the Alexandria database"}, "ground_state": {"method": "r²SCAN", "program": "our DFT code", "energy_above_hull_meV_per_atom": 13, "magnetic_order": "none"}, "run_times": {"this_property": ["Our DFT code, r²SCAN single point with Bader charges (13 atoms, 252 k-points): 35 s on 16 vCPUs (AMD EPYC)."]}}